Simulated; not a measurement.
{"formula": "Sc3RuGa3Ge2", "space_group": "P-62m", "property": "plasma frequency and Fermi velocity", "method": {"name": "r²SCAN", "program": "The DFT code and BoltzTraP2 26.3.1", "known_error": "In our tests on 28 metals, its plasma frequencies missed the measured ones by 13% in the median and were mostly too high, most of all in the magnets Fe and FeSn, at 1.7 and 2.6 times the measured."}, "notes": ["BoltzTraP2 interpolated the bands from 126 irreducible k-points. The sums over the Fermi surface are at 300 K, without spin–orbit coupling. The plasma frequency is Drude's, unscreened. All electrons are taken to have one mean free path λ, which isn't calculated. Correlations that make electrons heavier are left out."], "structure": {"cell": {"a": 6.659, "c": 4.068}, "sites": [["Sc", "3f", 0.4155, 0, 0], ["Ru", "1a", 0, 0, 0], ["Ga", "3g", 0.7629, 0, 0.5], ["Ge", "2d", "1/3", "2/3", 0.5]], "relaxed_in": "r²SCAN", "starting_structure": "a calculated one from the Alexandria database"}, "values": {"plasma_frequency_eV": 2.21, "rms_fermi_velocity_1e5_m_per_s": 3.63, "resistivity_times_mean_free_path_1e-16_ohm_m2": 37.3, "lowest_plasma_frequency_eV": 1.94, "highest_plasma_frequency_eV": 2.67, "resistivity_times_mean_free_path_along_best_axis_1e-16_ohm_m2": 25.4, "resistivity_times_mean_free_path_along_worst_axis_1e-16_ohm_m2": 48.6}, "ground_state": {"method": "r²SCAN", "program": "dft", "energy_above_hull_meV_per_atom": 0, "magnetic_order": "none"}, "notes_on_the_results": {"notes": ["The plasma frequency is 1.94 eV in the ab plane and 2.67 along c, with a root mean square of 2.21. On their own k-mesh, these sums have 0.25 states per eV and atom at the Fermi level.", "The resistivity times λ is 48.6 × 10⁻¹⁶ Ω m² in the ab plane and 25.4 along c, with a harmonic mean of 37.3."]}, "run_times": {"this_property": ["r²SCAN single point with band energies, 2 runs (9 atoms, 360 k-points): 32 s (bands at 56 k-points) and 39 s (bands at 126 k-points) on 4 vCPUs (AMD EPYC).", "r²SCAN single point with band energies (9 atoms, 360 k-points, bands at 320 k-points): 20 s on 16 vCPUs (AMD EPYC).", "BoltzTraP2, band interpolation and Boltzmann transport, 2 runs (9 atoms, 5 bands): 3 s (56 irreducible k-points) and 4 s (126 irreducible k-points) on 4 vCPUs (AMD EPYC).", "Together these used 11 vCPU-minutes."]}}